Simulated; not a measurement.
{"fragment": "RuCp", "formula": "RuC5H5", "abbreviations": {"Cp": "cyclopentadienyl, C5H5"}, "face": "CsCl-type RuSi(110)", "about": "Part of a network of reactions for the thermal atomic layer deposition of RuSi on itself. The slab was cut from the crystal at rev-vdW-DF2's lattice (a = 2.931 Å), and is 6.3 Å thick, with its lowest 50% of atoms held and Ru and Si outermost. In rev-vdW-DF2 it had the lowest surface energy of 8 endings of 5 low-index faces that aren't polar, each in its smallest cell, at chemical potentials midway between those of the film's equilibria with its two neighbouring solids. In rev-vdW-DF2's tests of this slab with Cl, CO and an adatom, a finer k-mesh than the energies' moved an energy of adsorption by up to 0.03 eV (1.5%), a wider cell (where the site was the same) by 0.02 eV (1.1%), and more held layers by 0.04 eV (2.2%), where the percentages are of those energies' mean size. The film is taken to be this form of the crystal, though it may grow in another, or be amorphous.", "method": "Plane-wave PAW DFT. rev-vdW-DF2 made the structures and vibrations, from starts that learned potentials proposed, and r²SCAN+rVV10, optB88-vdW and RPBE are single points on those structures. optB88-vdW is close kin to rev-vdW-DF2, so their agreement shows little, and RPBE has no dispersion, so it binds large fragments too weakly. A star marks what is adsorbed. Each fragment is alone in its cell on a clean face, where a film that grows is crowded and rough. Energies are electronic, with no zero-point energy unless they say so. The slab is Ru32Si32, with its lowest 32 atoms held, in a cell of 0.97 nm² by 22.5 Å, with a dipole correction. Its k-mesh is 2×2 shifted for structures and 3×3 for energies, which are extrapolated from a Gaussian smearing of 0.2 eV. Each energy had a search for lower electronic states. rev-vdW-DF2's also tested for a magnet, and the other methods have spin only where it found one. Free molecules and solids were relaxed in rev-vdW-DF2 too, in cells and meshes of their own, and each method has one cutoff for them and the slab. Atoms count as bonded within 1.22 times the sum of their covalent radii plus 0.1 Å, and hollows of different stacking aren't told apart. Wavenumbers are with the slab held still, so by the reduced mass the stretch of a bond to one of its atoms is too low, by up to about half where that atom is much the lighter.", "search": "The learned potential PET-MAD relaxed 112 starts, which were made by docking it at random sites. It then tried 96 changes to the lowest. Another learned potential relaxed 144 more starts. DFT relaxed 2 of the proposed structures.", "known_errors": ["Against 9 binding energies of H, O and small molecules on Ru, Rh and Ir, derived from measurements, the mean absolute error was 0.33 eV (29% of the mean size) in rev-vdW-DF2, 0.49 (43%) in r²SCAN+rVV10, 0.33 (29%) in optB88-vdW and 0.29 (25%) in RPBE. In rev-vdW-DF2, all of them were too strong. RPBE's error is mostly that of NH₃ and two alkanes, which it binds too weakly or not at all. In rev-vdW-DF2, 7 differences between them of over 0.2 eV (0.61 on average) were 25% off, and 100% had the right sign. So rev-vdW-DF2 missed our pass mark (0.2 eV and 25%, with differences under 50% off and 85% right in sign). Trends between faces are barely tested. No measured case had a halogen, a precursor or a large ligand, or was on Mo or a compound.", "In all 26 whole reactions that were checked against tabulated enthalpies (of metal halides, carbonyls and RuO₄), all four methods put the way from the gaseous precursor to the film too far uphill, by a mean 1.6 to 1.9 eV a molecule (47% to 57% of the mean size). Their spread doesn't show this error, and how it's shared among the steps is unknown.", "A random 75 early fragments were searched again, about three times as hard and from another seed. In rev-vdW-DF2 that found a state over 0.1 eV lower (3% of a mean formation energy) in 6 of them, by at most 0.8 eV. The larger ones among them had had about 50 to 65 starts on PET-MAD, where later ones have 112."], "formation_energy_eV": {"reaction": "Ru(solid) + 5 CH4(g) → Ru(Cp)* + 7.5 H2(g)", "rev-vdW-DF2": 5.36, "r²SCAN+rVV10": 5.89, "optB88-vdW": 5.32, "RPBE": 6.5, "range": "1.18 eV, 20% of their mean size (0.57 eV without RPBE)", "signs": "agree"}, "in_rev-vdW-DF2": {"bonded": "Ru to 2 Ru and 2 Si", "bonds_to_the_slab_Å": {"Ru1–Si(s)": [2.38, 2.38], "Ru1–Ru(s)": [2.49, 2.96]}, "own_bonds_Å": {"Ru1–C2": 2.21, "Ru1–C4": 2.22, "C2–C4": 1.43, "Ru1–C6": 2.23, "C4–C6": 1.44, "Ru1–C8": 2.28, "C6–C8": 1.43, "Ru1–C10": 2.23, "C2–C10": 1.44, "C8–C10": 1.43}, "bader_charge_e": -0.1, "bader_charges_e": {"Ru1": 0.01, "C2": -0.1, "C4": -0.1, "C6": -0.1, "C8": -0.08, "C10": -0.1}, "work_function_eV": {"clean": 5.14, "with_it": 4.23}, "d_band_centre_of_the_bonded_atoms_when_clean_eV": -1.33, "largest_move_of_a_slab_atom_Å": 0.27, "wavenumbers_cm-1": "49 54 57 93 145 146 315 343 350 560 561 784 794 796 806 821 873 882 978 994 1038 1041 1095 1242 1329 1334 1393 1406 3134 3135 3146 3150 3156", "structure_Å": "Ru1 0.00 0.00 1.66; C2 0.91 0.20 3.67; H3 1.99 0.21 3.81; C4 0.07 -0.95 3.66; H5 0.38 -1.98 3.80; C6 -1.28 -0.50 3.42; H7 -2.16 -1.13 3.35; C8 -1.27 0.93 3.31; H9 -2.13 1.56 3.12; C10 0.09 1.36 3.42; H11 0.44 2.39 3.36; Si(s) 0.66 1.63 0.06; Si(s) -1.32 -1.16 0.06; Ru(s) -1.92 1.36 -0.13; Ru(s) 1.43 -1.01 -0.10"}, "run_times": ["a search for a fragment's poses with the learned potential PET-MAD (75 atoms): 418 s on 16 vCPUs (AMD EPYC).", "relaxations with a learned potential, and not DFT (75 atoms): 18 s on one shared H100.", "rev-vdW-DF2 relaxation of a slab, 3 runs (64 to 75 atoms): 22 to 227 s each on 16 vCPUs (AMD EPYC).", "rev-vdW-DF2 single point on a slab, with a search for lower electronic states, 3 runs (64 to 75 atoms): 13 to 217 s each on 16 vCPUs (AMD EPYC).", "r²SCAN+rVV10 single point on a slab, with a search for lower electronic states, 2 runs (64 to 75 atoms): 57 to 177 s each on 16 vCPUs (AMD EPYC, Intel Xeon).", "optB88-vdW single point on a slab, with a search for lower electronic states, 2 runs (64 to 75 atoms): 25 to 47 s each on 16 vCPUs (AMD EPYC, Intel Xeon).", "RPBE single point on a slab, with a search for lower electronic states, 2 runs (64 to 75 atoms): 15 to 100 s each on 16 vCPUs (AMD EPYC, Intel Xeon).", "rev-vdW-DF2 force constants of an adsorbate by finite differences in the DFT code, 2 runs (75 atoms): 392 to 1,121 s each on 16 vCPUs (Intel Xeon)."]}